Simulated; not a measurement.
{"formula": "Cr3CoPd12", "space_group": "P4/mmm", "property": "relaxed structure and formation energy", "method": {"name": "r²SCAN", "program": "dft", "known_error": "On magnetic metals in our tests, it missed measured formation enthalpies by 0.08 eV per atom and volumes by 2% on average. Its competing phases and elements may have used any of our builds. Put on one zero, their energies agreed within 0.13 meV per atom in nine of ten, but about one magnetic run in fifty ended in another state."}, "notes": ["A learned potential took the relaxation's first steps, and DFT finished it. No distortion of lower symmetry was looked for, except any that an order of spins or orbitals brings, so the crystal may be unstable against one.", "The hull is built from a list of measured and predicted phases of these elements, in the same method. Most of those were relaxed by a learned potential and then loosely by DFT, which in a few left the potential's cell as it was.", "In our tests the cohesive energies of 22 transition metals missed by 0.4 eV per atom on average, and a compound carries its elements' errors in proportion.", "The states at the Fermi level are averaged over about 0.1 eV.", "A label such as Cr1 counts that element's sites, in the structure's order.", "Our list of phases has no other structure of this formula, so none was compared.", "r²SCAN puts the magnetic metals Cr, Fe and Co too low in energy beside many of their compounds, so one that has been made can seem unstable, most of all where that element is among its competing phases. In our tests, the formation energies of CoSb, Co₂P, Zr₂Co, HfCo₂, FeGe, FeSi and Cr₃Si lay about 0.1 to 0.2 eV per atom above measured ones, but those of Pt's alloys with Cr or Fe (CrPt₃, FePt, FePt₃ and Fe₃Pt) lay about as far below.", "r²SCAN can give a metal moments that are too large, or that the real one lacks, and can choose the wrong order."], "values": {"formation_energy_eV_per_atom": -0.115, "energy_above_hull_meV_per_atom": 11, "cohesive_energy_eV_per_atom": 4.14, "band_gap_eV": 0.0, "states_at_fermi_level_per_eV_per_atom": 1.35, "unenhanced_sommerfeld_coefficient_mJ_per_K2_per_mol_of_atoms": 3.18, "density_g_per_cm3": 10.59, "volume_Å3_per_atom": 14.63, "magnetic_order": "antiferromagnetic", "kind_of_order_is_decided_in_this_method": true, "net_moment_μB_per_formula_unit": 0.0, "dimensions_of_bonding": 3, "is_polar": false, "nearest_neighbours_Å": {"Co–Pd": 2.7, "Pd–Pd": 2.7, "Cr–Pd": 2.74}, "neighbours": {"Cr1 and Cr2": "12 Pd at 2.74 to 2.76 Å [cuboctahedron]", "Co": "12 Pd (8 at 2.70 and 4 at 2.76 Å) [cuboctahedron]", "Pd1, Pd3 and Pd4": "8 Pd at 2.75 to 2.76 Å and 4 Cr at 2.75 to 2.76 Å [cuboctahedron]", "Pd2": "8 Pd at 2.70 Å and 4 Co at 2.76 Å [cuboctahedron]", "Pd5": "2 Co at 2.70 Å, 8 Pd (2 at 2.70, 2 at 2.75 and 4 at 2.76 Å) and 2 Cr at 2.74 Å [cuboctahedron]"}, "shortest_distances_of_other_pairs_Å": {"Cr–Co": 3.8, "Cr–Cr": 3.9, "Co–Co": 3.9}, "lowest_mixture_of_other_formulas": [{"formula": "CrPd3", "space_group": "Pm-3m", "share_of_atoms": 0.75, "formation_energy_eV_per_atom": -0.161, "structure_is_from": "the Materials Project"}, {"formula": "CoPd2", "space_group": "I4/mmm", "share_of_atoms": 0.156, "formation_energy_eV_per_atom": -0.025, "structure_is_from": "Alexandria"}, {"formula": "CoPd8", "space_group": "I4/mmm", "share_of_atoms": 0.094, "formation_energy_eV_per_atom": -0.021, "structure_is_from": "OQMD"}], "energy_above_that_mixture_meV_per_atom": 11}, "structure": {"cell": {"a": 3.898, "c": 15.4}, "sites": [["Cr", "1a", 0, 0, 0], ["Cr", "2g", 0, 0, 0.2531], ["Co", "1b", 0, 0, 0.5], ["Pd", "1c", 0.5, 0.5, 0], ["Pd", "1d", 0.5, 0.5, 0.5], ["Pd", "2h", 0.5, 0.5, 0.2524], ["Pd", "4i", 0, 0.5, 0.1264], ["Pd", "4i", 0, 0.5, 0.3783]], "relaxed_in": "r²SCAN", "before_relaxation": {"source": "a calculated one from the Alexandria database", "space_group": "P4/mmm", "cell": {"a": 3.899, "c": 15.586}, "sites": [["Cr", "1a", 0, 0, 0], ["Cr", "2g", 0, 0, 0.2492], ["Co", "1b", 0, 0, 0.5], ["Pd", "1c", 0.5, 0.5, 0], ["Pd", "1d", 0.5, 0.5, 0.5], ["Pd", "2h", 0.5, 0.5, 0.2514], ["Pd", "4i", 0, 0.5, 0.1256], ["Pd", "4i", 0, 0.5, 0.3771]]}}, "notes_on_the_results": {"notes": ["The formation energy is relative to antiferromagnetic bcc Cr, ferromagnetic fcc Co (lower in r²SCAN than its usual form) and fcc Pd (ferromagnetic in r²SCAN, unlike the real metal; the moments lower that metal by about 10 meV per Pd atom)."]}, "run_times": {"relaxation_and_ground_state": ["The learned potential PET-OMat, first guess at the structure, which DFT may not use (16 atoms): 9 s on 4 vCPUs (AMD EPYC).", "r²SCAN single point, 2 runs (16 atoms, spin-polarised): 30 s (36 k-points) and 86 s (200 k-points, light settings) on 4 vCPUs (Intel Xeon).", "r²SCAN single point, 16 runs (spin-polarised): from 20 s (32 atoms, 100 k-points, light settings) to 1.7 min (32 atoms, 128 k-points, light settings) on 16 vCPUs, summing to 12 min.", "r²SCAN relaxation (16 atoms, 196 k-points, spin-polarised, 5 steps): 1.7 min on 16 vCPUs (AMD EPYC).", "r²SCAN relaxation, 2 runs (spin-polarised): 1.7 min (32 atoms, 100 k-points, 5 steps) and 1.7 min (16 atoms, 864 k-points, 4 steps) on 16 vCPUs (Intel Xeon).", "r²SCAN single point with band energies (32 atoms, 324 k-points, bands at 69 k-points, spin-polarised): 3.7 min on 16 vCPUs (Intel Xeon).", "Together these used 5.8 vCPU-hours."]}}